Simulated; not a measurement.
{"formula": "HfNbMo14", "space_group": "Cmmm", "property": "Bader charges", "method": {"name": "r²SCAN, with Bader's analysis of the density", "program": "our DFT code", "known_error": "In our tests on over 100 crystals, our DFT code's and VASP's mean charges of an element differed by 0.01 e in the median, and by about 0.3 e at most, in perchlorates, where our DFT code's match a calculation with all the electrons."}, "notes": ["Sites are numbered by element in the order of the structure's list, and are given only where an element's atoms differ by 0.05 e or more.", "A Bader charge is not an oxidation state: in a salt it's usually smaller, and in an alloy it also counts how the atoms share the space.", "Our own script averages the atoms' charges, and gives any maximum of the density on a bond between two like atoms of a non-metal or metalloid to those atoms.", "Electrons between the atoms, as in an electride, count as an atom's unless the density has a maximum there.", "The values leave out spin–orbit coupling."], "structure": {"cell": {"a": 6.346, "b": 8.989, "c": 9.001}, "sites": [["Hf", "2a", 0, 0, 0], ["Nb", "2b", 0.5, 0, 0], ["Mo", "2c", 0.5, 0, 0.5], ["Mo", "2d", 0, 0, 0.5], ["Mo", "4e", 0.25, 0.25, 0], ["Mo", "4f", 0.25, 0.25, 0.5], ["Mo", "8n", 0, 0.2496, 0.2526], ["Mo", "8o", 0.2518, 0, 0.2585]], "relaxed_in": "r²SCAN", "starting_structure": "a calculated one from the Alexandria database"}, "values": {"mean_charges_e": {"Hf": 1.16, "Nb": 0.63, "Mo": -0.13}, "charges_of_unlike_sites_e": {"Mo1": 0.03, "Mo2": 0.01, "Mo3": -0.38, "Mo4": -0.01, "Mo5": -0.07, "Mo6": -0.19}, "mean_basin_volumes_Å3": {"Hf": 13.2, "Nb": 14.7, "Mo": 16.3}}, "ground_state": {"method": "r²SCAN", "program": "our DFT code", "energy_above_hull_meV_per_atom": 17, "magnetic_order": "none"}, "run_times": {"this_property": ["Our DFT code, r²SCAN single point with Bader charges (16 atoms, 864 k-points): 55 s on 16 vCPUs (AMD EPYC)."]}}